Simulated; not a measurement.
{"formula": "La2Pt4SnSb3", "space_group": "P-4m2", "property": "Mössbauer parameters", "of": {"nucleus": "119Sn"}, "method": {"name": "r²SCAN", "program": "dft", "known_error": "In our tests its isomer shifts missed 27 measured ones by 0.12 mm/s on average, and its splittings were typically a quarter off, and too large for tin(II)."}, "notes": ["The parameters are for atoms at rest. Velocities are for the γ ray of 23.87 keV. The splitting has the sign of eQVzz, for the excited level's tabulated quadrupole moment Q of −132 mb (Stone, IAEA, INDC(NDS)-0833, 2021).", "The isomer shift is against CaSnO₃ or SnO₂, from the density at the nucleus by a straight line that is fitted to the measured shifts of 27 sites. How well it ranks similar crystals hasn't been tested.", "Spin–orbit coupling is left out, which can move the gradients at and beside Pt, Sn and Sb. In our tests it moved some heavy elements' by next to nothing, and Bi's in Bi₂Se₃ by over half."], "values": {"sites": {"Sn": {"isomer_shift_mm_per_s": 1.85, "quadrupole_splitting_mm_per_s": 1.06, "Vzz_1e21_V_per_m2": -12.7, "asymmetry": 0, "Vzz_axis": "along c"}}}, "structure": {"cell": {"a": 4.642, "c": 10.611}, "sites": [["La", "2g", 0, 0.5, 0.2368], ["Pt", "1a", 0, 0, 0], ["Pt", "1b", 0.5, 0.5, 0], ["Pt", "2g", 0, 0.5, 0.6266], ["Sn", "1c", 0.5, 0.5, 0.5], ["Sb", "1d", 0, 0, 0.5], ["Sb", "2g", 0, 0.5, 0.872]], "relaxed_in": "r²SCAN", "starting_structure": "a calculated one from the Alexandria database"}, "ground_state": {"method": "r²SCAN", "program": "dft", "energy_above_hull_meV_per_atom": 34, "magnetic_order": "none"}, "notes_on_the_results": {"notes": ["By Löwdin's projections, Sn's valence shell holds 1.47 s and 2.78 p electrons, of which the p orbital along the axis of Vzz holds 1.07 electrons, and the two across it 0.86 each on average. These counts move charge from anions to cations, so they compare only between sites with like neighbours, and to about 0.03 electron. In our tests such counts followed large changes of a gradient, but not always those of about 10%. In a few test crystals an s electron was worth about +3.6 mm/s of shift, and a p electron −0.4."]}, "run_times": {"this_property": ["r²SCAN single point with electric field gradients (10 atoms, 1,690 k-points): 28 s on 16 vCPUs (AMD EPYC).", "r²SCAN single point with electric field gradients (10 atoms, 784 k-points): 54 s on 4 vCPUs (AMD EPYC).", "r²SCAN single point (10 atoms, 384 k-points): 40 s on 4 vCPUs (AMD EPYC).", "Together these used 14 vCPU-minutes."]}}